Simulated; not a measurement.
{"formula": "ScMn3Rh4", "space_group": "Im-3m", "property": "optical response and colour of a metal", "method": {"name": "r²SCAN", "program": "dft", "known_error": "In our tests on 21 metals, its reflectance near 633 nm missed the measured one by 4 percentage points in the median, but by 19 to 28 in copper, TiN and AuAl₂, and in an earlier test by 38 in VN."}, "notes": ["The spectrum is that of independent particles, without local fields or spin–orbit coupling. The free electrons' damping isn't calculated, but taken as 0.1 eV. The transitions between bands are smeared by 0.1 eV, and their lifetimes, which would smooth peaks and dips, are left out.", "A reflectance is a flat surface's at normal incidence, and the colour is that of its mirror reflection in daylight. They and ε are means over polarisations. The film is free-standing and has that mean ε, and the sunlight is AM1.5G. The sphere is far smaller than the wavelength, and a value for a range is a mean over photon energy. The dip is the lowest clear local minimum from 390 to 750 nm, and its place is only rough.", "These are the figures of the magnetic order that is given, and can change much with that order. The plasma energy and colour can be far off if the moments are false.", "The lowest plasmon is taken as the first energy at which ε₁ rises through zero with an ε₂ under 2, or under 5 if that zero is sharp. The strongest peak of energy loss can lie far higher. Over 8 eV ε₁ often grazes zero, so the plasmon can be many eV wide, and another zero could have counted. Its energy hasn't been tested against measurement.", "The remaining notes are on the crystal's structure and ground state.", "r²SCAN can give a metal moments that are too large, or that the real one lacks, and can choose the wrong order.", "r²SCAN's large moments on Mn made several metals' volumes over 5% too large in our tests."], "values": {"unscreened_plasma_energy_of_free_electrons_eV": 5.08, "lowest_plasmon_eV": 9.62, "interband_onset_eV": null, "reflectance_percent": {"450 nm": 45, "550 nm": 49, "633 nm": 56, "650 nm": 57}, "permittivity_at_633_nm": {"ε1": -3.7, "ε2": 18}, "dip_in_reflectance": {"wavelength_nm": 490, "reflectance_percent": 43}, "interband_ε2": {"0.5 eV": 52, "0.75 eV": 21, "1 eV": 19, "1.25 eV": 29, "1.5 eV": 25, "2 eV": 17, "3 eV": 15, "5 eV": 12}, "plasmonic_quality_−ε1/ε2_at_633_nm": 0.2, "colour_CIELAB": {"L*": 76, "a*": 6, "b*": 5, "C*": 8}, "sunlight_absorbed_by_an_opaque_piece_percent": 42, "daylight_through_a_10_nm_film_percent": 30, "absorption_of_a_small_sphere_in_water_um2_per_um3": {"400 to 700 nm": 16, "700 to 1350 nm": 5.6}, "mean_interband_ε2_from_800_to_2500_nm": 26}, "structure": {"cell": {"a": 6.143}, "sites": [["Sc", "2a", 0, 0, 0], ["Mn", "6b", 0, 0.5, 0.5], ["Rh", "8c", 0.25, 0.25, 0.25]], "relaxed_in": "r²SCAN", "starting_structure": "a calculated one from the Alexandria database"}, "ground_state": {"method": "r²SCAN", "program": "dft", "energy_above_hull_meV_per_atom": 0, "magnetic_order": "ferromagnetic"}, "notes_on_the_results": {"notes": ["The mean ε₁ first rises through zero at 1.11 eV, but with an ε₂ of 28 that is too damped to count as a plasmon. The lowest zero that is sharp, or has little loss, is the plasmon at 9.62 eV.", "Up to 8 eV, the mean ε₂ of the transitions between bands has local peaks of 30 at 1.2 eV and 16 at 4.4 eV. It is already over 1 at 0.3 eV, the lowest energy that is looked at, so no onset is given. A clear window, in which it stays under 1 just above the plasmon, is looked for only where the plasmon lies under 5 eV.", "The absorption of a small sphere of it in water has no strong, clear peak between 0.5 and 5 eV, but rises to 45 μm² per μm³ by 5 eV. The sphere's plasmon needs ε₁ near −3.5 and a small ε₂."]}, "run_times": {"this_property": ["r²SCAN single point with independent-particle optics (8 atoms, 10×10×10 k-mesh, 147 bands, k·p interpolation between the k-points, spin-polarised): 2.9 min on 4 vCPUs (AMD EPYC)."]}}